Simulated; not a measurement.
{"formula": "EuBiW2O9", "space_group": "Pnma", "property": "a calculation that gave no result", "of": "relaxed structure and ground state", "method": {"name": "AM05", "program": "VASP 6.6.1", "in_general": "The crystal is relaxed with density functional theory in VASP, a plane-wave PAW code, using AM05, a GGA functional, with spin. DFT starts from a learned potential's guess (PET-MAD or PET-OMat) where that lies near the starting structure, and from the starting structure too where the guess goes far. A few collinear magnetic orders are tried wherever a moment survives, and the relaxation keeps the starting symmetry unless such an order lowers it. All this is at 0 K, for perfectly ordered crystals, without zero-point energy, spin–orbit coupling, a Hubbard U or long-range dispersion forces. VASP gives the energies, forces and stresses, and our own optimiser moves the atoms and the cell, with the stress corrected for the finite cutoff."}, "notes": ["Its times may leave out other runs that it had begun."], "structure": {"relaxed_in": null, "starting_structure": "a measured one from the Crystallography Open Database", "before_relaxation": {"space_group": "Pnma", "cell": {"a": 32.295, "b": 5.652, "c": 3.985}, "sites": [["Eu", "4c", 0.1667, 0.25, 0.2364], ["Bi", "4c", 0.0276, 0.25, 0.794], ["W", "4c", 0.294, 0.25, 0.3002], ["W", "4c", 0.422, 0.25, 0.7976], ["O", "4c", 0.2414, 0.25, 0.226], ["O", "4c", 0.2984, 0.25, 0.742], ["O", "4c", 0.4269, 0.25, 0.243], ["O", "8d", 0.0281, 0.5237, 0.2357], ["O", "8d", 0.1114, 0.5047, 0.2329], ["O", "8d", 0.1788, 0.0254, 0.7294]]}}, "notes_on_the_results": {"notes": ["It was stopped before it finished."]}, "run_times": {"this_calculation": ["The learned potential PET-OMat, first guess at the structure, which DFT may not use (52 atoms): 15 s on 4 vCPUs (AMD EPYC).", "VASP, AM05 single point, 2 runs (52 atoms, 18 k-points, spin-polarised, light settings): 2.8 to 4.7 h each on 32 vCPUs (Intel Xeon).", "The learned potential PET-OMat, finite-difference Hessian to precondition DFT's relaxation, 3 runs (52 atoms): 16 to 17 s each on 4 vCPUs, summing to 50 s.", "VASP, AM05 relaxation, unfinished, 2 runs (52 atoms, 36 k-points, spin-polarised): 5.0 h each on 32 vCPUs.", "VASP, AM05 relaxation (52 atoms, 20 k-points, spin-polarised, 9 steps): 6.7 h on 32 vCPUs (Intel Xeon).", "Together these used 776 vCPU-hours."]}}